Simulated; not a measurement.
{"series": "Ions by the loss of I from NIₙ, in the gas", "what_changes": "the number of I ligands, n", "about": "These values are gathered from the members' own records, and the series may have further members that aren't given here. A pair of members is compared in the methods that have both. The methods disagree on it if two put it in opposite orders, each by more than any stated margin, and it's otherwise too close to tell if one is within that margin. Signs are counted likewise. A percentage is null where the mean size is within the margin. Agreement between methods doesn't show that they're right.", "quantities": [{"quantity": "the threshold at 0 K of dissociative attachment, with the electron on what is lost, in eV", "methods_and_checks": ["A threshold is the least energy that an electron has to bring for the parts at rest, with no barrier or resonance calculated, and a negative one means that the step gives out energy. Single points in PySCF, in a triple-zeta basis with diffuse functions (quadruple zeta for CCSD(T)), on ωB97X-D3(BJ) structures, with a shared spin–orbit shift and, unless the value is vertical, zero-point energy. A member may never have been made. Each ion has the lowest form that any start reached. Other isomers weren't searched for, and may lie lower. Thresholds of attachment aren't checked against measurements."], "members": [{"member": "e⁻ + NI → N + I⁻", "ωB97M-V": -1.37, "PBE0-D3(BJ)": -1.14, "r²SCAN-D4": -1.12, "B2GP-PLYP-D3(BJ)": -1.4, "CCSD(T)": -1.41}, {"member": "e⁻ + NI2 → NI + I⁻", "ωB97M-V": -1.75, "PBE0-D3(BJ)": -1.66, "r²SCAN-D4": -1.72, "B2GP-PLYP-D3(BJ)": -1.64, "CCSD(T)": -1.69}, {"member": "e⁻ + NI3 → NI2 + I⁻", "ωB97M-V": -1.98, "PBE0-D3(BJ)": -2.09, "r²SCAN-D4": -2.27, "B2GP-PLYP-D3(BJ)": -1.84, "CCSD(T)": -1.97}], "agreement": {"margin": 0.05, "all methods": {"on_each_member's_sign": {"agree": 3, "disagree": 0}, "on_each_pair's_order": {"agree": 3, "disagree": 0}}, "PBE0-D3(BJ) against ωB97M-V": {"on_each_member's_sign": {"agree": 3, "disagree": 0}, "on_each_pair's_order": {"agree": 3, "disagree": 0}, "mean_difference": 0.07, "mean_absolute_difference_as_percent_of_the_mean_size": 8.4, "mean_absolute_difference_in_changes_between_members_as_percent_of_their_mean_size": 55.7}, "r²SCAN-D4 against ωB97M-V": {"on_each_member's_sign": {"agree": 3, "disagree": 0}, "on_each_pair's_order": {"agree": 3, "disagree": 0}, "mean_difference": -0.00333, "mean_absolute_difference_as_percent_of_the_mean_size": 11.2, "mean_absolute_difference_in_changes_between_members_as_percent_of_their_mean_size": 88.5}, "B2GP-PLYP-D3(BJ) against ωB97M-V": {"on_each_member's_sign": {"agree": 3, "disagree": 0}, "on_each_pair's_order": {"agree": 3, "disagree": 0}, "mean_difference": 0.0733, "mean_absolute_difference_as_percent_of_the_mean_size": 5.5, "mean_absolute_difference_in_changes_between_members_as_percent_of_their_mean_size": 27.9}, "CCSD(T) against ωB97M-V": {"on_each_member's_sign": {"agree": 3, "disagree": 0}, "on_each_pair's_order": {"agree": 3, "disagree": 0}, "mean_difference": 0.01, "mean_absolute_difference_as_percent_of_the_mean_size": 2.2, "mean_absolute_difference_in_changes_between_members_as_percent_of_their_mean_size": 16.4}}}, {"quantity": "the threshold at 0 K of dissociative ionisation, in eV", "methods_and_checks": ["A threshold is the least energy that an electron has to bring for the parts at rest, with no barrier or resonance calculated, and a negative one means that the step gives out energy. Single points in PySCF, in a triple-zeta basis with diffuse functions (quadruple zeta for CCSD(T)), on ωB97X-D3(BJ) structures, with a shared spin–orbit shift and, unless the value is vertical, zero-point energy. A member may never have been made. Each ion has the lowest form that any start reached. Other isomers weren't searched for, and may lie lower. The check that follows covers only the members that are marked as within it. On 16 measured thresholds of dissociative ionisation (of halomethanes, three hydrides and three carbonyls), ωB97M-V is off by a mean of 0.25 eV (2.1%), which passes the limit of 3% that was set beforehand, as do its trends."], "members": [{"member": "e⁻ + NI → N⁺ + I + 2 e⁻", "ωB97M-V": 16.08, "PBE0-D3(BJ)": 16.53, "r²SCAN-D4": 16.69, "B2GP-PLYP-D3(BJ)": 16.02, "CCSD(T)": 16.03}, {"member": "e⁻ + NI2 → NI⁺ + I + 2 e⁻", "note": "In ωB97M-V, NI⁺ is a mixture of spins (⟨S²⟩ is 0.95, against 0.75 for a pure doublet), and no energy is corrected for that.", "ωB97M-V": 11.0, "PBE0-D3(BJ)": 11.21, "r²SCAN-D4": 11.17, "B2GP-PLYP-D3(BJ)": 11.25, "CCSD(T)": 10.87}, {"member": "e⁻ + NI3 → NI2⁺ + I + 2 e⁻", "note": "The methods disagree on the spin of NI2⁺: in CCSD(T) the singlet, at the neutral's structure, is 0.11 eV below the relaxed triplet that is given, in electronic energy. The singlet of NI2⁺ lies too close to its triplet to be sure of its spin.", "ωB97M-V": 9.88, "PBE0-D3(BJ)": 9.72, "r²SCAN-D4": 9.53, "B2GP-PLYP-D3(BJ)": 9.95, "CCSD(T)": 9.92}], "agreement": {"margin": 0.05, "all methods": {"on_each_member's_sign": {"agree": 3, "disagree": 0}, "on_each_pair's_order": {"agree": 3, "disagree": 0}}, "PBE0-D3(BJ) against ωB97M-V": {"on_each_member's_sign": {"agree": 3, "disagree": 0}, "on_each_pair's_order": {"agree": 3, "disagree": 0}, "mean_difference": 0.167, "mean_absolute_difference_as_percent_of_the_mean_size": 2.2, "mean_absolute_difference_in_changes_between_members_as_percent_of_their_mean_size": 9.8}, "r²SCAN-D4 against ωB97M-V": {"on_each_member's_sign": {"agree": 3, "disagree": 0}, "on_each_pair's_order": {"agree": 3, "disagree": 0}, "mean_difference": 0.143, "mean_absolute_difference_as_percent_of_the_mean_size": 3.1, "mean_absolute_difference_in_changes_between_members_as_percent_of_their_mean_size": 15.5}, "B2GP-PLYP-D3(BJ) against ωB97M-V": {"on_each_member's_sign": {"agree": 3, "disagree": 0}, "on_each_pair's_order": {"agree": 3, "disagree": 0}, "mean_difference": 0.0867, "mean_absolute_difference_as_percent_of_the_mean_size": 1.0, "mean_absolute_difference_in_changes_between_members_as_percent_of_their_mean_size": 5.0}, "CCSD(T) against ωB97M-V": {"on_each_member's_sign": {"agree": 3, "disagree": 0}, "on_each_pair's_order": {"agree": 3, "disagree": 0}, "mean_difference": -0.0467, "mean_absolute_difference_as_percent_of_the_mean_size": 0.6, "mean_absolute_difference_in_changes_between_members_as_percent_of_their_mean_size": 2.7}}}, {"quantity": "the threshold at 0 K of dissociative attachment, with the electron on what remains, in eV", "methods_and_checks": ["A threshold is the least energy that an electron has to bring for the parts at rest, with no barrier or resonance calculated, and a negative one means that the step gives out energy. Single points in PySCF, in a triple-zeta basis with diffuse functions (quadruple zeta for CCSD(T)), on ωB97X-D3(BJ) structures, with a shared spin–orbit shift and, unless the value is vertical, zero-point energy. A member may never have been made. Each ion has the lowest form that any start reached. Other isomers weren't searched for, and may lie lower. Thresholds of attachment aren't checked against measurements."], "members": [{"member": "e⁻ + NI2 → NI⁻ (as loosely held pieces) + I", "note": "NI⁻ has 1 stretched or broken N–I bond (3.10 Å). Without the long bond, its pieces are N (Hirshfeld charge -0.16) and I (Hirshfeld charge -0.84). So this value isn't comparable with an intact ion's.", "ωB97M-V": -0.32, "PBE0-D3(BJ)": -0.02, "r²SCAN-D4": -0.08, "B2GP-PLYP-D3(BJ)": -0.2, "CCSD(T)": -0.22}, {"member": "e⁻ + NI3 → NI2⁻ (as loosely held pieces) + I", "note": "NI2⁻ has 1 stretched or broken N–I bond (5.26 Å). Without the long bond, its pieces are NI (Hirshfeld charge -0.24) and I (Hirshfeld charge -0.76). So this value isn't comparable with an intact ion's.", "ωB97M-V": -1.46, "PBE0-D3(BJ)": -1.53, "r²SCAN-D4": -1.74, "B2GP-PLYP-D3(BJ)": -1.27, "CCSD(T)": -1.36}], "agreement": {"margin": 0.05, "all methods": {"on_each_member's_sign": {"agree": 1, "disagree": 0, "too_close_to_tell": 1}, "on_each_pair's_order": {"agree": 1, "disagree": 0}}, "PBE0-D3(BJ) against ωB97M-V": {"on_each_member's_sign": {"agree": 1, "disagree": 0, "too_close_to_tell": 1}, "on_each_pair's_order": {"agree": 1, "disagree": 0}, "mean_difference": 0.115, "mean_absolute_difference_as_percent_of_the_mean_size": 20.8, "mean_absolute_difference_in_changes_between_members_as_percent_of_their_mean_size": 32.5}, "r²SCAN-D4 against ωB97M-V": {"on_each_member's_sign": {"agree": 2, "disagree": 0}, "on_each_pair's_order": {"agree": 1, "disagree": 0}, "mean_difference": -0.02, "mean_absolute_difference_as_percent_of_the_mean_size": 29.2, "mean_absolute_difference_in_changes_between_members_as_percent_of_their_mean_size": 45.6}, "B2GP-PLYP-D3(BJ) against ωB97M-V": {"on_each_member's_sign": {"agree": 2, "disagree": 0}, "on_each_pair's_order": {"agree": 1, "disagree": 0}, "mean_difference": 0.155, "mean_absolute_difference_as_percent_of_the_mean_size": 17.4, "mean_absolute_difference_in_changes_between_members_as_percent_of_their_mean_size": 6.1}, "CCSD(T) against ωB97M-V": {"on_each_member's_sign": {"agree": 2, "disagree": 0}, "on_each_pair's_order": {"agree": 1, "disagree": 0}, "mean_difference": 0.1, "mean_absolute_difference_as_percent_of_the_mean_size": 11.2, "mean_absolute_difference_in_changes_between_members_as_percent_of_their_mean_size": 0.0}}}]}